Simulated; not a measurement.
{"formula": "C8H5N4NaO4", "space_group": "P-1", "property": "Bader charges", "method": {"name": "r²SCAN+rVV10, with Bader's analysis of the density", "program": "our DFT code", "known_error": "In our tests on over 100 crystals, our DFT code's and VASP's mean charges of an element differed by 0.01 e in the median, and by about 0.3 e at most, in perchlorates, where our DFT code's match a calculation with all the electrons."}, "notes": ["Sites are numbered by element in the order of the structure's list, and are given only where an element's atoms differ by 0.05 e or more.", "A Bader charge is not an oxidation state: in a salt it's usually smaller, and in an alloy it also counts how the atoms share the space.", "Our own script averages the atoms' charges, and gives any maximum of the density on a bond between two like atoms of a non-metal or metalloid to those atoms.", "The remaining notes are on the crystal's structure and ground state.", "The gap in r²SCAN+rVV10 is typically 20 to 30% too narrow, by our tests."], "caution": "The crystal's structure or ground state is in some doubt; see the notes after the results.", "structure": {"cell": {"a": 3.554, "b": 10.098, "c": 14.516, "alpha": 71.74, "beta": 96.14, "gamma": 88.71}, "sites": [["Na", "1a", 0, 0, 0], ["Na", "1b", 0, 0, 0.5], ["C", "2i", 0.0672, 0.273, 0.2834], ["C", "2i", -0.0442, 0.4638, 0.7737], ["C", "2i", 0.1323, 0.4042, 0.2196], ["C", "2i", 0.1358, 0.6412, 0.1329], ["C", "2i", 0.1075, 0.4224, 0.7021], ["C", "2i", 0.2844, 0.4224, 0.1283], ["C", "2i", 0.1929, 0.2808, 0.7129], ["C", "2i", 0.2019, 0.5213, 0.6161], ["O", "2i", 0.0825, 0.7672, 0.1076], ["O", "2i", 0.394, 0.3337, 0.0935], ["O", "2i", 0.5123, 0.1198, 0.5456], ["O", "2i", 0.5295, 0.0511, 0.0966], ["N", "2i", 0.0029, 0.1646, 0.3346], ["N", "2i", 0.2861, 0.5655, 0.0806], ["N", "2i", 0.2796, 0.1668, 0.7192], ["N", "2i", 0.2878, 0.6025, 0.5468], ["H", "2i", 0.3849, 0.6086, 0.014], ["H", "2i", 0.4871, 0.1398, 0.1078], ["H", "2i", 0.5005, 0.105, 0.6144], ["H", "2i", 0.5463, 0.2192, 0.5182], ["H", "2i", 0.5793, 0.9834, 0.1618]], "relaxed_in": "r²SCAN+rVV10", "starting_structure": "a calculated one from the Materials Cloud three-dimensional crystals database, as copied in the data set Massive Atomic Diversity"}, "values": {"mean_charges_e": {"Na": 0.9, "C": 0.78, "O": -1.24, "N": -1.29, "H": 0.6}, "charges_of_unlike_sites_e": {"C1": 0.94, "C2": 0.0, "C3": 0.11, "C4": 1.55, "C5": 0.23, "C6": 1.43, "C7": 0.98, "C8": 0.97, "N1": -1.27, "N2": -1.35, "N3": -1.29, "N4": -1.26, "H1": 0.54, "H2": 0.62, "H3": 0.61, "H4": 0.62, "H5": 0.62}, "mean_basin_volumes_Å3": {"Na": 8.4, "C": 8.1, "O": 19.3, "N": 19.9, "H": 2.3}}, "ground_state": {"method": "r²SCAN+rVV10", "program": "our DFT code", "energy_above_hull_meV_per_atom": 246, "magnetic_order": "none"}, "notes_on_the_results": {"notes": ["The remaining notes are on the crystal's structure and ground state.", "The crystal's relaxation moved far from the starting structure."]}, "run_times": {"this_property": ["Our DFT code, r²SCAN+rVV10 single point with Bader charges (44 atoms, 108 k-points): 33 s on 16 vCPUs (AMD EPYC)."]}}